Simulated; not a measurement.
{"formula": "NiTeSe2", "space_group": "P2_1", "property": "orbital make-up of the electronic states", "method": {"name": "r²SCAN+rVV10, with Löwdin's projections of the states", "program": "our DFT code", "known_error": "In our tests on 61 crystals, our DFT code and VASP agreed within 0.05 eV on a centre and 1 point on a share nine times in ten, but another choice of orbitals often changes a share by 10 to 60% of itself, and typically moves a centre by 0.1 eV, or by 0.3 for an early metal's d and 0.7 for a metal's p."}, "notes": ["Our DFT code projects the states on free atoms' orbitals, made orthogonal by Löwdin's method, and our own script averages over energy, so counts and shares are approximate.", "A shell's centre is the mean energy of the middle 80% of its filled states, over all its element's atoms, and its marks are the means around their 10% and 90% points. Its count includes its share of the bonds, so a formally empty shell has one too.", "Energies are from the valence-band top, and states are counted down to −12 eV, or −17 for Te 5s, Te 5p and Se 4p. A shell may have gaps between its marks, so its centre is a mean and needn't be a level. Weight in a distant band can pull a mark far out, and the centre too.", "The shares of the highest filled and the lowest empty state are means over any states that are degenerate with them. Those within 0.3 eV can differ, since a flatter band nearby can outweigh that state.", "The rest of the states lies in shells that aren't named, such as most elements' outer s, or in no orbital, as between the atoms. Most metals' empty p shells aren't projected on, so their neighbours' counts and shares take in part of that weight.", "These states are calculated without spin–orbit coupling, which would split Se 4p and Te 5p.", "The remaining notes are on the crystal's structure and ground state.", "Without spin–orbit coupling, a narrow gap in r²SCAN+rVV10 of a compound of Sb, Te, Hg or Tl can be too wide as well as too narrow."], "structure": {"cell": {"a": 4.519, "b": 6.06, "c": 7.27, "beta": 110.92}, "sites": [["Ni", "2a", 0.0899, 0, 0.3342], ["Te", "2a", 0.2104, 0.6532, 0.2095], ["Se", "2a", 0.135, 0.3494, 0.4635], ["Se", "2a", 0.3059, 0.1011, 0.097]], "relaxed_in": "r²SCAN+rVV10", "starting_structure": "a calculated one from the Alexandria database"}, "values": {"filled_shells": {"Ni 3d": {"electrons_per_atom": 8.8, "centre_eV": -1.61, "lower_mark_eV": -3.7, "upper_mark_eV": -0.5}, "Te 5s": {"electrons_per_atom": 1.9, "centre_eV": -11.75, "lower_mark_eV": -14.7, "upper_mark_eV": -5.8}, "Te 5p": {"electrons_per_atom": 3.6, "centre_eV": -4.05, "lower_mark_eV": null, "upper_mark_eV": -1.4}, "Se 4p": {"electrons_per_atom": 4.5, "centre_eV": -3.36, "lower_mark_eV": -6.1, "upper_mark_eV": -0.8}}, "shares_within_0.3_eV_of_the_valence_band_top_percent": {"Ni 3d": 57, "Se 4p": 35, "Te 5p": 3, "Te 5s": 1, "the rest": 4}, "shares_within_0.3_eV_of_the_conduction_band_bottom_percent": {"Ni 3d": 37, "Se 4p": 31, "Te 5p": 23, "Te 5s": 2, "the rest": 8}, "shares_of_the_highest_filled_state_percent": {"Ni 3d": 60, "Se 4p": 35, "Te 5p": 1, "the rest": 4}, "shares_of_the_lowest_empty_state_percent": {"Ni 3d": 39, "Se 4p": 27, "Te 5p": 24, "Te 5s": 1, "the rest": 9}}, "ground_state": {"method": "r²SCAN+rVV10", "program": "our DFT code", "energy_above_hull_meV_per_atom": 113, "magnetic_order": "none"}, "notes_on_the_results": {"notes": ["Part of Te 5p lies far down, among the s bands, which pull its lower mark down to −8.1 eV, so that isn't given as a value."]}, "run_times": {"this_property": ["Our DFT code, r²SCAN+rVV10 single point with density of states (8 atoms, 175 k-points, 936-point k-mesh for the density of states): 97 s on 16 vCPUs (Intel Xeon)."]}}